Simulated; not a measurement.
{"formula": "GdNpO4", "space_group": "P4/mmm", "property": "Mössbauer parameters", "of": {"nucleus": "155Gd"}, "method": {"name": "r²SCAN", "program": "dft", "known_error": "In our tests its isomer shifts missed 17 measured ones by 0.02 mm/s on average, of a range of 0.7."}, "notes": ["The parameters are for atoms at rest. Velocities are for the γ ray of 86.5 keV. They are calculated without the U, on the structure and in the magnetic order that r²SCAN+U gave. The coupling is eQVzz, for the ground level's tabulated quadrupole moment Q of +1270 mb (Stone, IAEA, INDC(NDS)-0833, 2021).", "The isomer shift is against a source in SmPd₃, from the density at the nucleus by a straight line that is fitted to the measured shifts of 17 sites. Thirteen of those sites are in closely related silicides, and none is in an oxide. In our tests on three metals, Vzz was 0.4 to 1.6 times the measured one.", "Spin–orbit coupling is left out, which can move the gradients at and beside Gd and Np. In our tests it moved some heavy elements' by next to nothing, and Bi's in Bi₂Se₃ by over half.", "The gradients are those of the magnetic state, whose order, uneven filling of the orbitals or slight distortion can give a site a gradient or an asymmetry that the structure's symmetry forbids.", "The remaining notes are on the crystal's structure and ground state.", "The ground state's moments on neptunium are the spins alone, without the orbital moments that spin–orbit coupling brings. The real moments on neptunium, and their order, may be quite different, or they may vanish.", "With spin–orbit coupling a gap in r²SCAN+U is usually too narrow, so it needn't be nearer the real one than the gap without.", "r²SCAN+U can choose the wrong magnetic order, or give one to a crystal that really has none."], "caution": "The crystal's structure or ground state is in some doubt; see the notes after the results.", "structure": {"cell": {"a": 3.78, "c": 5.404}, "sites": [["Gd", "1a", 0, 0, 0], ["Np", "1d", 0.5, 0.5, 0.5], ["O", "4i", 0, 0.5, 0.2655]], "relaxed_in": "r²SCAN+U (U = 1 eV on Np)", "starting_structure": "a calculated one, made by putting other elements into a structure from the Materials Project or the Crystallography Open Database and relaxing it with the learned potential PET-OMat"}, "values": {"sites": {"Gd": {"isomer_shift_mm_per_s": 0.55, "quadrupole_coupling_mm_per_s": -2.17, "Vzz_1e21_V_per_m2": -4.93, "asymmetry": 0, "Vzz_axis": "along c"}}}, "ground_state": {"method": "r²SCAN+U", "program": "dft", "energy_above_hull_meV_per_atom": 7, "magnetic_order": "ferromagnetic"}, "notes_on_the_results": {"notes": ["No hyperfine field is given, since in our tests at Eu and Gd its contact part was 3 to 8 times the whole measured field.", "The remaining notes are on the crystal's structure and ground state.", "The electrons with a U may settle in several states, and this is the lowest that a search found in this cell."]}, "run_times": {"this_property": ["r²SCAN single point, 2 runs (6 atoms, spin-polarised): 6 s (108 k-points) and 16 s (490 k-points) on 4 vCPUs (AMD EPYC).", "r²SCAN single point with electric field gradients (6 atoms, 490 k-points, spin-polarised): 58 s on 4 vCPUs (Intel Xeon).", "Together these used 5.3 vCPU-minutes."]}}